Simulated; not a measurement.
{"material": "Ta(110) on ZnO(10−10) (wurtzite structure)", "family": "metal films on ceramics with which they would react", "design": {"metal": "Ta(110)", "substrate": "ZnO(10-10)"}, "interface": "Ta(110) on ZnO(10−10) (wurtzite structure)", "metal_structure": "bcc", "model": "A clean film on a clean face, at 0 K. It is strained to a common cell with at least six of its atoms to a layer, and never to a smaller one or a multiple of that, even where the two lattices match, so it usually meets the face at many different sites. The work of adhesion is the work to part them, or twice the metal's surface energy if that is less. The contact angle follows from it by the Young–Dupré equation.", "method": "r²SCAN+rVV10 with PAW at 450 eV, in the DFT code. The learned potential PET-MAD searched for the face's reconstruction and the film's placing, and DFT relaxed the lowest that it found, with the ceramic's lower half held and the film's outer layers rigid. There is no dipole correction. Each material's crystal and surface energy, and an insulator's band edges, were calculated once beforehand, and aren't among this design's timed runs.", "check_against_measurements": {"summary": "This method failed its check. On 45 pairs that would react, changes in the work of adhesion were 1.3 J/m² from those of liquid drops, mostly read at second hand, where 0.45 was allowed and predicting none gives 0.94. Under half of the large changes had the right sign. The drops' works were divided by 0.78, for temperature. A real drop lies on the products of its reaction, while this film lies on the unreacted crystal. The angle was not scored, and the height and any barrier are unchecked.", "properties": {}}, "warnings": ["A barrier below about 1 eV may be no barrier at all, since r²SCAN's Fermi level stops near its own conduction edge, which lies up to 0.8 eV below HSE06's."], "caution": "Some of these results are doubtful; see the notes after them.", "work_of_adhesion_J_per_m2": 2.95, "work_to_part_J_per_m2": 2.95, "work_to_part_before_sides_relax_J_per_m2": 4.32, "work_to_part_by_PET_MAD_J_per_m2": 2.49, "given_back_as_sides_relax_J_per_m2": {"film": 0.33, "ceramic": 1.04}, "contact_angle_degrees": 88, "metal_surface_energy_J_per_m2": 2.86, "ceramic_surface_energy_mean_of_both_faces_J_per_m2": 1.3, "first_layer_above_highest_ceramic_atom_angstrom": 1.92, "first_layer_to_nearest_ceramic_atom": {"Ta–Zn": {"least_angstrom": 2.65, "mean_angstrom": 2.81, "film_atoms": 9, "film_atoms_near_the_least": 8, "near_means_within_angstrom": 0.35}, "Ta–O": {"least_angstrom": 1.99, "mean_angstrom": 2.69, "film_atoms": 9, "film_atoms_near_the_least": 4, "near_means_within_angstrom": 0.35}}, "in_the_top_angstrom_of_a_cell_of_the_bare_face": "2 O and 2 Zn", "area_angstrom2": 67.0, "film_principal_strains": [0.025, -0.0538], "angle_as_laid_between_film_shortest_in_plane_bond_and_face_shortest_repeat_degrees": 11.4, "k_mesh": [5, 2, 1], "electron_barrier_with_HSE06_edges_eV": -0.26, "ceramic_HSE06_gap_on_its_mesh_eV": 2.56, "barrier_range_over_the_middle_atoms_eV": 0.55, "barrier_definition": "The bulk's HSE06 conduction edge, lined up on the electrostatic potential at the slab's middle atoms, less the slab's r²SCAN+rVV10 Fermi level. The range is the span of those atoms' line-ups. That span is between single sites of a thin, relaxed slab, and isn't the mean's error. In 173 test designs the innermost atoms alone moved the mean by at most about 0.25 eV.", "bulk_HSE06_and_r2SCAN_edges_seconds_on_16_CPUs": 14, "structure_relaxed_by_PET_MAD": {"cell_angstrom": [[0.0, 5.195, 0.0], [-12.901, 0.0, 0.0], [0.0, 0.0, 26.912]], "elements": ["Zn", "Zn", "Zn", "Zn", "O", "O", "O", "O", "Zn", "Zn", "Zn", "Zn", "O", "O", "O", "O", "Zn", "Zn", "Zn", "Zn", "O", "O", "O", "O", "Zn", "Zn", "Zn", "Zn", "O", "O", "O", "O", "Zn", "Zn", "Zn", "Zn", "O", "O", "O", "O", "Zn", "Zn", "Zn", "Zn", "O", "O", "O", "O", "Ta", "Ta", "Ta", "Ta", "Ta", "Ta", "Ta", "Ta", "Ta", "Ta", "Ta", "Ta", "Ta", "Ta", "Ta", "Ta", "Ta", "Ta", "Ta", "Ta", "Ta", "Ta", "Ta", "Ta", "Ta", "Ta", "Ta", "Ta", "Ta", "Ta", "Ta", "Ta", "Ta", "Ta", "Ta", "Ta"], "positions_angstrom": [[-6.453, 0.166, 5.77], [-3.228, 0.166, 5.77], [-0.003, 0.166, 5.77], [-9.678, 0.166, 5.77], [-6.45, 1.986, 5.5], [-3.225, 1.986, 5.5], [-12.9, 1.986, 5.5], [-9.675, 1.986, 5.5], [-8.062, 2.583, 6.318], [-4.837, 2.583, 6.318], [-1.612, 2.583, 6.318], [-11.287, 2.583, 6.318], [-8.066, 4.55, 6.381], [-4.84, 4.55, 6.381], [-1.615, 4.55, 6.381], [-11.291, 4.55, 6.381], [-8.063, 0.002, 8.28], [-4.838, 0.002, 8.28], [-1.613, 0.002, 8.28], [-11.288, 0.002, 8.28], [-8.063, 1.973, 8.28], [-4.838, 1.973, 8.28], [-1.613, 1.973, 8.28], [-11.288, 1.973, 8.28], [-6.452, 2.614, 9.136], [-3.227, 2.604, 9.162], [0.001, 2.578, 9.191], [-9.676, 2.583, 9.165], [-6.447, 4.587, 9.2], [-3.215, 4.59, 9.266], [-0.006, 4.568, 9.28], [-9.676, 4.56, 9.205], [-6.461, 5.269, 11.006], [-3.178, 5.208, 11.11], [-0.02, 5.127, 11.165], [-9.687, 5.169, 11.047], [-6.483, 2.038, 11.018], [-3.272, 2.012, 11.048], [-0.036, 1.918, 11.067], [-9.68, 1.935, 11.036], [-8.085, 2.446, 12.111], [-4.917, 2.469, 12.13], [-1.683, 2.39, 12.13], [-11.296, 2.324, 12.121], [-8.039, 4.573, 11.973], [-4.864, 4.731, 12.038], [-1.601, 4.648, 12.37], [-11.234, 4.412, 12.044], [-12.313, 6.519, 14.516], [-10.912, 4.268, 14.036], [-9.471, 7.041, 14.448], [-15.086, 5.762, 14.236], [-13.721, 3.596, 14.334], [-17.936, 5.118, 13.988], [-16.547, 8.023, 14.525], [-20.888, 4.686, 13.961], [-19.44, 7.453, 14.459], [-11.524, 7.9, 16.688], [-10.151, 5.571, 16.678], [-8.653, 3.251, 16.651], [-14.428, 7.274, 16.684], [-13.001, 4.98, 16.701], [-17.336, 6.649, 16.683], [-15.838, 4.384, 16.679], [-20.208, 6.096, 16.666], [-18.698, 3.784, 16.653], [-12.278, 6.41, 19.082], [-10.845, 4.1, 19.082], [-9.411, 6.987, 19.082], [-15.145, 5.832, 19.082], [-13.712, 3.523, 19.082], [-18.012, 5.255, 19.082], [-16.578, 8.141, 19.082], [-20.878, 4.678, 19.082], [-19.445, 7.564, 19.082], [-11.561, 7.853, 21.412], [-10.128, 5.544, 21.412], [-8.694, 3.234, 21.412], [-14.428, 7.275, 21.412], [-12.995, 4.966, 21.412], [-17.295, 6.698, 21.412], [-15.862, 4.389, 21.412], [-20.162, 6.121, 21.412], [-18.728, 3.812, 21.412]]}, "structure_relaxed_by_DFT": {"cell_angstrom": [[0.0, 5.195, 0.0], [-12.901, 0.0, 0.0], [0.0, 0.0, 26.912]], "elements": ["Zn", "Zn", "Zn", "Zn", "O", "O", "O", "O", "Zn", "Zn", "Zn", "Zn", "O", "O", "O", "O", "Zn", "Zn", "Zn", "Zn", "O", "O", "O", "O", "Zn", "Zn", "Zn", "Zn", "O", "O", "O", "O", "Zn", "Zn", "Zn", "Zn", "O", "O", "O", "O", "Zn", "Zn", "Zn", "Zn", "O", "O", "O", "O", "Ta", "Ta", "Ta", "Ta", "Ta", "Ta", "Ta", "Ta", "Ta", "Ta", "Ta", "Ta", "Ta", "Ta", "Ta", "Ta", "Ta", "Ta", "Ta", "Ta", "Ta", "Ta", "Ta", "Ta", "Ta", "Ta", "Ta", "Ta", "Ta", "Ta", "Ta", "Ta", "Ta", "Ta", "Ta", "Ta"], "positions_angstrom": [[-6.453, 0.166, 5.77], [-3.228, 0.166, 5.77], [-0.003, 0.166, 5.77], [-9.678, 0.166, 5.77], [-6.45, 1.986, 5.5], [-3.225, 1.986, 5.5], [-12.9, 1.986, 5.5], [-9.675, 1.986, 5.5], [-8.062, 2.583, 6.318], [-4.837, 2.583, 6.318], [-1.612, 2.583, 6.318], [-11.287, 2.583, 6.318], [-8.066, 4.55, 6.381], [-4.84, 4.55, 6.381], [-1.615, 4.55, 6.381], [-11.291, 4.55, 6.381], [-8.063, 0.002, 8.28], [-4.838, 0.002, 8.28], [-1.613, 0.002, 8.28], [-11.288, 0.002, 8.28], [-8.063, 1.973, 8.28], [-4.838, 1.973, 8.28], [-1.613, 1.973, 8.28], [-11.288, 1.973, 8.28], [-6.453, 2.61, 9.15], [-3.227, 2.599, 9.171], [0.003, 2.57, 9.2], [-9.674, 2.578, 9.179], [-6.447, 4.584, 9.187], [-3.215, 4.588, 9.252], [-0.007, 4.56, 9.26], [-9.677, 4.556, 9.192], [-6.467, 5.263, 11.004], [-3.171, 5.204, 11.105], [-0.01, 5.119, 11.151], [-9.692, 5.156, 11.05], [-6.485, 2.029, 11.005], [-3.277, 2.004, 11.033], [-0.026, 1.903, 11.051], [-9.663, 1.914, 11.015], [-8.083, 2.409, 12.128], [-4.931, 2.455, 12.125], [-1.678, 2.361, 12.098], [-11.272, 2.292, 12.116], [-8.041, 4.561, 11.965], [-4.856, 4.74, 12.019], [-1.598, 4.67, 12.334], [-11.244, 4.396, 12.029], [-12.312, 6.488, 14.46], [-10.902, 4.254, 14.026], [-9.48, 7.032, 14.425], [-15.076, 5.776, 14.219], [-13.729, 3.563, 14.305], [-17.948, 5.116, 13.969], [-16.529, 8.05, 14.461], [-20.892, 4.687, 13.95], [-19.424, 7.491, 14.439], [-11.56, 7.883, 16.661], [-10.135, 5.574, 16.658], [-8.68, 3.242, 16.64], [-14.426, 7.276, 16.673], [-13.001, 4.978, 16.686], [-17.3, 6.674, 16.654], [-15.855, 4.377, 16.668], [-20.183, 6.118, 16.652], [-18.716, 3.79, 16.639], [-12.277, 6.413, 19.011], [-10.844, 4.104, 19.011], [-9.411, 6.99, 19.011], [-15.144, 5.836, 19.011], [-13.711, 3.526, 19.011], [-18.011, 5.258, 19.011], [-16.578, 8.145, 19.011], [-20.878, 4.681, 19.011], [-19.444, 7.567, 19.011], [-11.561, 7.856, 21.341], [-10.127, 5.547, 21.341], [-8.694, 3.238, 21.341], [-14.428, 7.279, 21.341], [-12.994, 4.97, 21.341], [-17.294, 6.701, 21.341], [-15.861, 4.392, 21.341], [-20.161, 6.124, 21.341], [-18.728, 3.815, 21.341]]}, "notes_on_the_results": {"known_limit": "The size of a negative barrier is unsure. Such a value says only that this method finds no barrier, with r²SCAN+rVV10's Fermi level above even HSE06's bulk conduction edge. Electrons can then enter the ceramic and bend its bands over 1 to 3 nm, so the value depends on the depth at which it's read, which here is the middle of a thin slab. On TiO₂ and titanates, and less so on NaTaO₃ and WO₃, a negative value may come more from the line-up than from bending, as it depends on which atoms place the edge. Which atoms place the edge correctly wasn't established.", "warnings": ["The ceramic's top, from which the height is taken, is at its highest O, and 0.38 Å above the bare face's. Of the atoms in its outer 1 Å, 1 of 8 O has risen by 0.38 Å, 4 of 8 Zn have risen by 0.44 to 0.47 Å and 1 of 8 Zn has sunk by 0.13 Å. The rest have kept their heights within 0.1 Å.", "The ceramic itself would cleave for less than the work of adhesion, at 2.60 J/m².", "By PET-MAD's energies of known phases, these two would react, by 0.44 eV an atom. This is their contact before any new phase has grown."]}, "run_times": ["search of a film's placings with PET-MAD (84 atoms): 75 s on 16 vCPUs (AMD EPYC).", "r²SCAN+rVV10 relaxation of a slab, 5 runs (36 to 84 atoms): 43 to 498 s each on 16 vCPUs (Intel Xeon).", "r²SCAN+rVV10 levels of a slab (84 atoms): 64 s on 16 vCPUs (Intel Xeon)."]}